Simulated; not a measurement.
{"formula": "Sr4CrTa3O12", "space_group": "Im-3m", "property": "optical response and colour of a metal", "method": {"name": "r²SCAN+U (U = 1 eV on Cr)", "program": "dft", "known_error": "In our tests on 21 metals, its reflectance near 633 nm missed the measured one by 4 percentage points in the median, but by 19 to 28 in copper, TiN and AuAl₂, and in an earlier test by 38 in VN."}, "notes": ["The spectrum is that of independent particles, without local fields or spin–orbit coupling. The free electrons' damping isn't calculated, but taken as 0.1 eV. The transitions between bands are smeared by 0.1 eV, and their lifetimes, which would smooth peaks and dips, are left out.", "A reflectance is a flat surface's at normal incidence, and the colour is that of its mirror reflection in daylight. They and ε are means over polarisations. The film is free-standing and has that mean ε, and the sunlight is AM1.5G. The sphere is far smaller than the wavelength, and a value for a range is a mean over photon energy. The dip is the lowest clear local minimum from 390 to 750 nm, and its place is only rough.", "These are the figures of the magnetic order that is given, and can change much with that order. The plasma energy and colour can be far off if the moments are false.", "The lowest plasmon is taken as the first energy at which ε₁ rises through zero with an ε₂ under 2, or under 5 if that zero is sharp. The strongest peak of energy loss can lie far higher.", "The remaining notes are on the crystal's structure and ground state.", "r²SCAN+U can choose the wrong magnetic order, or give one to a crystal that really has none."], "caution": "The crystal's structure or ground state is in some doubt; see the notes after the results.", "structure": {"cell": {"a": 7.989}, "sites": [["Sr", "8c", 0.25, 0.25, 0.25], ["Cr", "2a", 0, 0, 0], ["Ta", "6b", 0, 0.5, 0.5], ["O", "12d", 0.25, 0, 0.5], ["O", "12e", 0.2504, 0, 0]], "relaxed_in": "r²SCAN+U (U = 1 eV on Cr)", "starting_structure": "a calculated one from the Alexandria database"}, "values": {"unscreened_plasma_energy_of_free_electrons_eV": 2.7, "lowest_plasmon_eV": 1.64, "interband_onset_eV": null, "width_of_clear_window_above_plasmon_eV": 1.8, "reflectance_percent": {"450 nm": 9, "550 nm": 6, "633 nm": 2, "650 nm": 1}, "permittivity_at_633_nm": {"ε1": 1.6, "ε2": 0.35}, "dip_in_reflectance": {"wavelength_nm": 670, "reflectance_percent": 1}, "interband_ε2": {"0.5 eV": 2.7, "0.75 eV": 12, "1 eV": 5.2, "1.25 eV": 2.1, "1.5 eV": 0.94, "2 eV": 0.22, "3 eV": 0.21, "5 eV": 1.3}, "colour_CIELAB": {"L*": 29, "a*": -10, "b*": -15, "C*": 18}, "sunlight_absorbed_by_an_opaque_piece_percent": 70, "daylight_through_a_10_nm_film_percent": 96, "absorption_of_a_small_sphere_in_water_um2_per_um3": {"400 to 700 nm": 2.4, "700 to 1350 nm": 27}, "mean_interband_ε2_from_800_to_2500_nm": 5.3}, "ground_state": {"method": "r²SCAN+U", "program": "dft", "energy_above_hull_meV_per_atom": 79, "magnetic_order": "ferromagnetic"}, "notes_on_the_results": {"notes": ["With the transitions between bands, the lowest plasmon lies at 1.64 eV, where the mean ε₁ rises through zero and ε₂, with the free electrons' part, is 0.78.", "Up to 8 eV, the mean ε₂ of the transitions between bands has local peaks of 12 at 0.7 eV, 0.76 at 2.6 eV, 3.5 at 3.7 eV and 7.1 at 6.6 eV. It is already over 1 at 0.3 eV, the lowest energy that is looked at, so no onset is given. But it falls under 1 higher up. Counting only energies below 5 eV, it stays there longest from 1.49 eV, and that stretch ends at 3.44 eV. It stays under 1 from the plasmon up to 3.44 eV, which is a clear window of 1.80 eV.", "Between 0.5 and 5 eV, a small sphere of it in water absorbs with its most prominent peak at 1.30 eV, where its cross-section for each volume is 60 μm² per μm³ and ε is −2.9 + 2.1i. The sphere's plasmon needs ε₁ near −3.5 and a small ε₂.", "The remaining notes are on the crystal's structure and ground state.", "The lowest calculated mixture of competing phases rests on the fitted energy of Cr, with which that metal's compounds are usually off by 0.1 eV for each of its atoms, and seldom by over 0.3. Alloys and other metal-rich compounds of Cr are left out in r²SCAN+U, and one of them might lower the mixture.", "The ground state's Fermi level lies about 1.1 eV above a gap of about 1.9 eV, with 2 electrons between them for every 20 atoms.", "The crystal comes out as a metal with its U, which suits insulators: a U favours moments, and an order of charges or orbitals that would open a gap can be missed."]}, "run_times": {"this_property": ["r²SCAN+U single point with independent-particle optics (20 atoms, 7×7×7 k-mesh, 204 bands, k·p interpolation between the k-points, spin-polarised): 47 s on 16 vCPUs (AMD EPYC)."]}}